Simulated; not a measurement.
{"property": "core-level binding energies and their shifts (XPS)", "surface": "bare β-Si₃N₄(0001)", "species": "SiH3(NMe2) ((dimethylamino)silane), after a reaction on the surface. It is split into C2H8NSi (bonded to the surface's N and Si) and H (bonded to the surface's Si). Within the adsorbate 1 Si–H bond opened.", "structure_from": "r²SCAN+rVV10 in our DFT code relaxed it, after a search with a learned potential. That search was for the whole adsorbate and met this product on the way, so other products may lie lower, and the barrier to it wasn't calculated. In that functional it lies at -5.63 eV from the clean slab and the free adsorbate.", "series": ["Core levels of the products of the adsorption of the dimethylaminosilanes on bare β-Si₃N₄(0001), changing the number of amino groups", "Core levels of the products of the adsorption of the monoaminosilanes on bare β-Si₃N₄(0001), changing the amino group", "Core levels of the products of the adsorption of SiH3(NMe2) on β-Si₃N₄(0001), changing how the surface is ended"], "slab": "The slab was cut from the bulk crystal, with five atomic planes. Its lowest layers are held at the bulk's places, and their cut bonds are capped with H. Its top was annealed with the learned potential PET-MAD-S 1.6, and r²SCAN+rVV10 then chose among several forms. Here its cell has 46 Si, 61 N, 27 H and 2 C in all, on 1.50 nm², which makes 0.67 of the added species per nm². This is the cleaved face, whose threefold Si and twofold N atoms have states in the gap. The crystal's own narrow channels run straight through the slab, to its held back. The clean face is metastable, as a rearranged form of a slab of 123 atoms lies about 1.5 eV lower in r²SCAN+rVV10.", "definition": "A binding energy is the energy that takes one electron out of that atom's core shell, with the other electrons relaxed and the nuclei held, as in the main line of an X-ray photoelectron spectrum (XPS). It counts from the clean face's vacuum level, with the substrate's own lines held where they are on the clean face, as spectra are aligned in practice. A measured spectrum counts from the sample's Fermi level, and so lies several eV lower, so it's the distances between the lines here, the substrate's included, that compare with one. A shift is this line less the other, so that a positive one is a higher binding energy. Its initial-state part is the change in the depth of the shell's Kohn–Sham level without a hole, and its final-state part is the rest, which is negative where the hole is better screened. Satellites, multiplets and vibrations are left out.", "method": "Plane-wave PAW DFT in VASP 6.6.1, in r²SCAN, HSE06 and PBEsol, all on that one structure, with a cutoff of 450 eV, real-space projectors, Gaussian smearing of 0.05 eV, the Γ point, and the Coulomb kernel cut off across the vacuum. The PAW files are Si_GW, N_GW, H and C. Each energy is the difference of two self-consistent total energies, with and without the hole (ΔSCF). The hole is spherical and has no spin, and the rest of the core is frozen. The runs have no spin. The electron leaves the slab. Our own classical correction turns the thin slab, with a hole in every cell, into a thick solid with one hole. It treats the hole as a charge in a layered dielectric (after Komsa and Pasquarello, Phys. Rev. Lett. 110, 095505, 2013), whose permittivity is the slab's own answer to a field in r²SCAN. With a hole the bands' fillings are held, with few or no empty bands, so VASP's warnings of too few bands and of their order are expected. The energy is minimised until a step gains under 3 meV, or for at most 16 steps (twice, if those still gain over 30), in PBEsol from the ground state's orbitals, and then in each other functional from the last one's. That aims at the state which grows out of the ground state, though where the hole pulls an empty level down, electrons can drift into it. Charges are Bader's, from critic2, and count the hole's own. They're only a rough guide to a shift, since a hole makes its atom's basin swell, and the border between two atoms of one element moves easily. So a species' gain of Bader electrons overstates what the hole draws from the slab, most of all where its atom is bonded to the surface. A bond here is a distance within about 0.4 Å of the sum of two covalent radii. For H that is 0.3 Å, so a line's fragment may be named without an H that bridges to the surface.", "scale": "The calculation gives only differences, so each functional is made to match one measured line of each element, which no shift depends on: Si 2p3/2 at 107.1 eV in SiH4 gas (our estimate from the 107.3 eV that Ozaki et al., 2016 give for Si 2p, which we take for the doublet's centre); N 1s at 405.52 eV in NH3 gas (as given by Jana and Herbert, 2023); C 1s at 290.84 eV in CH4 gas (as given by Wang and Chong, 2025).", "known_errors": "Our lab check was on OH, water and small molecules on oxides, half of them on TiO₂. r²SCAN missed 14 measured shifts between two lines of one element in one sample by 0.30 eV on average, or 11% of their mean size (HSE06 by 0.31 eV and PBEsol by 0.29 eV), and by 1.1 at most, and had the right sign in 14 of the 14 of 0.2 eV or more. It missed 4 distances between lines of unlike elements by 0.34 eV on average, or 0.16% (HSE06 by 0.26 eV and PBEsol by 0.53 eV), and by 0.5 at most. That met our own marks. It had no case like this one, with such a species on this sort of substrate, so these values' errors may be larger. On the molecules by which we chose the PAW files, r²SCAN's shifts differed on average from those of all-electron PySCF, whose whole core relaxes, by 0.18 eV for Si (7%; 6 molecules; 0.11 eV in the final-state part alone), 0.04 eV for N (1%; 8 molecules; 0.02 eV in the final-state part alone) and 0.05 eV for C (1%; 10 molecules; 0.03 eV in the final-state part alone). In tests on a few insulators and semiconductors, a line moved by 0.03 eV on average and 0.16 at most with the holes twice as far apart, at the same coverage (21 holes, in PBEsol); by 0.03 eV on average and 0.10 at most with a thicker slab (9 holes, in PBEsol); by 0.01 eV on average and 0.08 at most with a finer k-mesh (15 holes, in PBEsol); by 0.03 eV on average and 0.13 at most with a cutoff of 600 eV and exact projectors (9 holes, in r²SCAN). Between our thin slabs of one compound, the distance of the substrate's own lines from each other varies by up to about 0.4 eV (0.7 in SrTiO₃). No shift of a surface species from a free molecule was checked against measurements, and such a one also has the error of the face's vacuum level. The lines are for this coverage, and include the field of the species in the other cells. In three PBEsol tests outside metals, a quarter of the coverage moved a line by 0.14 to 0.37 eV, or 14 to 27% of the species' change to the vacuum level. A line also depends on its structure: bonds 0.02 Å shorter moved one molecule's Hf 4f by 0.22 eV.", "substrate": {"about": "Its own lines are of a hole on one atom near the clean slab's middle, which is only 3 Å under its outermost atoms, moved by their initial-state shifts to the mean of that element's atoms there.", "binding_energy_eV": {"Si 2p3/2": {"r²SCAN": 106.81, "HSE06": 106.81, "PBEsol": 106.73}, "N 1s": {"r²SCAN": 402.64, "HSE06": 402.66, "PBEsol": 402.81}}, "standard_deviation_of_those_atoms'_levels_in_r²SCAN_eV": {"Si": 0.15, "N": 0.25}, "electronic_permittivity_in_the_slab's_middle_in_r²SCAN": 4.3, "change_of_the_vacuum_level_from_the_clean_face's_in_r²SCAN_eV": -0.97}, "lines": [{"line": "Si 2p3/2", "atom": "Si1", "which_is": "Si in C2H8NSi, bonded to 2 H and N, and to N of the surface", "atoms_like_it_with_itself": 1, "bond_lengths_ang": {"H": [1.47, 1.48], "N": [1.84], "surface N": [1.7]}, "height_over_the_clean_face's_outermost_heavy_atom_ang": 1.2, "binding_energy_eV": {"r²SCAN": 107.44, "HSE06": 107.48, "PBEsol": 107.35}, "shifts": [{"from": "the substrate's own line", "eV": {"r²SCAN": 0.63, "HSE06": 0.67, "PBEsol": 0.62}, "initial-state_part_in_r²SCAN_eV": 0.32, "final-state_part_in_r²SCAN_eV": 0.31}, {"from": "free SiH3(NMe2)'s Si bonded to 3 H and N", "eV": {"r²SCAN": 0.73, "HSE06": 0.76, "PBEsol": 0.67}, "initial-state_part_in_r²SCAN_eV": 2.15, "final-state_part_in_r²SCAN_eV": -1.42}], "in_r²SCAN": {"bader_charge_without_and_with_the_hole_e": [2.82, 2.3], "species'_gain_of_bader_electrons_with_the_hole": 0.43, "correction_for_the_hole's_images_already_included_eV": 2.06}}, {"line": "N 1s", "atom": "N2", "which_is": "N in C2H8NSi, bonded to 2 C and Si, and to Si of the surface", "atoms_like_it_with_itself": 1, "bond_lengths_ang": {"C": [1.5, 1.51], "Si": [1.84], "surface Si": [1.93]}, "height_over_the_clean_face's_outermost_heavy_atom_ang": 1.4, "binding_energy_eV": {"r²SCAN": 406.21, "HSE06": 406.28, "PBEsol": 406.3}, "shifts": [{"from": "the substrate's own line", "eV": {"r²SCAN": 3.57, "HSE06": 3.62, "PBEsol": 3.49}, "initial-state_part_in_r²SCAN_eV": 3.21, "final-state_part_in_r²SCAN_eV": 0.36}, {"from": "free SiH3(NMe2)'s N bonded to 2 C and Si", "eV": {"r²SCAN": 1.87, "HSE06": 1.91, "PBEsol": 1.79}, "initial-state_part_in_r²SCAN_eV": 3.45, "final-state_part_in_r²SCAN_eV": -1.58}], "in_r²SCAN": {"bader_charge_without_and_with_the_hole_e": [-1.62, -1.4], "species'_gain_of_bader_electrons_with_the_hole": 0.22, "correction_for_the_hole's_images_already_included_eV": 2.11}}, {"line": "C 1s", "atom": "C3", "which_is": "C in C2H8NSi, bonded to 3 H and N", "atoms_like_it_with_itself": 2, "bond_lengths_ang": {"H": [1.09, 1.09, 1.09], "N": [1.51]}, "height_over_the_clean_face's_outermost_heavy_atom_ang": 2.0, "binding_energy_eV": {"r²SCAN": 291.81, "HSE06": 291.84, "PBEsol": 291.75}, "shifts": [{"from": "free SiH3(NMe2)'s C bonded to 3 H and N", "eV": {"r²SCAN": 0.26, "HSE06": 0.29, "PBEsol": 0.22}, "initial-state_part_in_r²SCAN_eV": 1.6, "final-state_part_in_r²SCAN_eV": -1.34}], "in_r²SCAN": {"bader_charge_without_and_with_the_hole_e": [0.21, -0.81], "species'_gain_of_bader_electrons_with_the_hole": 0.16, "range_of_the_like_atoms'_initial-state_shifts_from_this_one_eV": [0.0, 0.21], "correction_for_the_hole's_images_already_included_eV": 2.18}}, {"line": "Si 2p3/2", "atom": "Si4", "which_is": "surface Si bonded to 3 N, and to N of the species", "atoms_like_it_with_itself": 1, "bond_lengths_ang": {"N": [1.62, 1.75, 1.8], "species N": [1.93]}, "height_over_the_clean_face's_outermost_heavy_atom_ang": -0.2, "binding_energy_eV": {"r²SCAN": 107.05, "HSE06": 107.1, "PBEsol": 106.96}, "shifts": [{"from": "the substrate's own line", "eV": {"r²SCAN": 0.24, "HSE06": 0.28, "PBEsol": 0.24}, "initial-state_part_in_r²SCAN_eV": 0.25, "final-state_part_in_r²SCAN_eV": -0.01}], "in_r²SCAN": {"bader_charge_without_and_with_the_hole_e": [3.02, 2.88], "correction_for_the_hole's_images_already_included_eV": 1.9}}, {"line": "N 1s", "atom": "N5", "which_is": "surface N bonded to 2 Si, and to Si of the species", "atoms_like_it_with_itself": 1, "bond_lengths_ang": {"Si": [1.74, 1.75], "species Si": [1.7]}, "height_over_the_clean_face's_outermost_heavy_atom_ang": -0.3, "binding_energy_eV": {"r²SCAN": 403.45, "HSE06": 403.47, "PBEsol": 403.58}, "shifts": [{"from": "the substrate's own line", "eV": {"r²SCAN": 0.81, "HSE06": 0.81, "PBEsol": 0.76}, "initial-state_part_in_r²SCAN_eV": 0.64, "final-state_part_in_r²SCAN_eV": 0.17}], "in_r²SCAN": {"bader_charge_without_and_with_the_hole_e": [-2.31, -1.73], "correction_for_the_hole's_images_already_included_eV": 1.92}}, {"line": "Si 2p3/2", "atom": "Si6", "which_is": "surface Si bonded to H and 3 N", "atoms_like_it_with_itself": 1, "bond_lengths_ang": {"H": [1.46], "N": [1.73, 1.74, 1.79]}, "height_over_the_clean_face's_outermost_heavy_atom_ang": -0.2, "binding_energy_eV": {"r²SCAN": 107.2, "HSE06": 107.22, "PBEsol": 107.11}, "shifts": [{"from": "the substrate's own line", "eV": {"r²SCAN": 0.39, "HSE06": 0.41, "PBEsol": 0.38}, "initial-state_part_in_r²SCAN_eV": 0.27, "final-state_part_in_r²SCAN_eV": 0.12}], "in_r²SCAN": {"bader_charge_without_and_with_the_hole_e": [2.96, 2.68], "correction_for_the_hole's_images_already_included_eV": 1.88}}], "agreement_of_the_functionals": {"shifts_whose_sign_they_agree_on": 8, "shifts_whose_sign_they_disagree_on": 0, "their_mean_span": "0.07 eV, or 7% of the shifts' mean size"}, "clean_face's_top_atoms'_binding_energies_in_r²SCAN_eV": ["N bonded to 3 Si, 0.0 Å deep: 404.16", "Si bonded to 3 N, 0.5 Å deep: 107.24", "N bonded to 2 Si, 0.2 Å deep: 401.74", "Si bonded to 4 N, 1.6 Å deep: 106.64", "N bonded to 3 Si, 1.7 Å deep: 402.12", "N bonded to 3 Si, 1.7 Å deep: 402.98"], "structure": {"about": "In Å, with z along the outward normal. The atoms with lines are numbered, and the rest of the species and the slab's nearest atoms follow.", "cell_ang": [[13.158, 0.0, 0.0], [-6.579, 11.395, 0.0], [0.0, 0.0, 21.0]], "atoms": ["Si1 0.00 0.00 0.00", "N2 -0.86 -1.62 0.20", "C3 0.16 -2.55 0.82", "Si4 -1.46 -2.46 -1.42", "N5 0.91 -0.12 -1.43", "Si6 2.63 -0.37 -1.38", "H -1.05 1.03 0.03", "H 0.89 0.08 1.18", "C -1.95 -1.41 1.21", "H -0.28 -3.54 0.93", "H 0.45 -2.14 1.79", "H 1.03 -2.63 0.17", "H -2.44 -2.37 1.42", "H -1.52 -1.02 2.13", "H -2.67 -0.70 0.81", "H 3.01 -1.13 -0.19", "N -0.80 -3.94 -1.43", "N 3.08 -1.13 -2.86", "Si -0.06 -0.12 -2.89", "N -1.08 -1.51 -2.84", "N 3.32 1.28 -1.20", "N -3.24 -2.54 -1.19", "N -3.27 0.26 -1.41", "N -1.07 1.27 -2.84", "Si 4.98 1.24 -1.65", "Si -4.06 -1.11 -1.67", "Si -0.40 -4.76 -2.81", "N 0.91 -0.16 -4.33", "Si -1.52 -2.35 -4.32", "N 3.31 -3.56 -1.41", "Si 2.63 -0.34 -4.34", "N -0.81 3.64 -1.39", "Si 3.79 -2.74 -2.81", "Si -4.09 -3.96 -1.67", "N 1.36 2.57 -2.90", "Si 2.54 2.72 -1.69", "N 5.75 -0.14 -1.41", "Si 2.49 -4.91 -1.67", "N -0.80 -3.92 -4.33"]}, "run_times": ["the ground state of a slab in VASP, in PBEsol and then r²SCAN and then HSE06, with its answer to a field (136 atoms): 1,690 s on 16 vCPUs (AMD EPYC).", "a core hole of a slab in VASP, in PBEsol and then r²SCAN and then HSE06, 6 runs (136 atoms): 606 to 694 s each on 16 vCPUs (AMD EPYC, Intel Xeon)."]}